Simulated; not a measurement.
{"reaction": "TiF4 + NH3 → TiF3(NH2) + HF", "what": "Exchange of F in titanium tetrafluoride with NH3, in the gas", "ligands": {"NH2": "amido"}, "about": "Each species is calculated as one uncharged molecule in vacuum, in its lowest form found, whatever its form in a real solid, liquid or vapour. Molecules are chosen to fill series, and some have never been made.", "series": ["Exchange of F in MF4 with NH3, in the gas", "Exchange of X in TiX4 with NH3, in the gas", "Exchange of F in TiF4 with a co-reactant, in the gas"], "method": {"program": "The DFT code, in Gaussian basis sets, with all electrons and scalar relativity (X2C).", "structures": "Shapes, conformers and spins were searched with the learned potential OrbMol-v2. The lowest few of each spin were then relaxed in PBE0-D3(BJ), which also gave the harmonic vibrations. That used x2c-TZVPPall on C and H, and the energies' basis on other atoms.", "energies": "Single points on those structures, each with a search for lower electronic states, in x2c-TZVPPall (quadruple zeta from K on) with added diffuse functions, and with no counterpoise correction. Open shells are unrestricted, and so is a singlet where that lowers it. Each species has the spin that is lowest in ωB97M-V, which is the main method. ωB97M(2) is a double hybrid.", "CCSD(T)": "On restricted Hartree–Fock orbitals, in x2c-TZVPPall, plus MP2's change on going to x2c-QZVPPall with added diffuse functions. Hf to Hg instead have cc-pwCVTZ-PP and cc-pwCVQZ-PP, with core potentials. The valence is correlated, with any shells just under it, and the rest is frozen. It isn't extrapolated to a complete basis.", "thermal_terms": "An ideal gas at 1 bar, of rigid rotors with PBE0-D3(BJ)'s unscaled harmonic vibrations. The entropy of modes under about 100 cm⁻¹ is damped by Grimme's formula. Only one conformer counts, so entropies and free energies of floppy molecules are rough. All the methods share these terms, and the spin–orbit shift.", "charges_and_bond_orders": "Intrinsic charges and spin populations come from the DFT code's own form of intrinsic atomic orbitals, and bond orders are Wiberg–Mayer indices in similar orbitals.", "spin_orbit_coupling": "Only degenerate radicals' first-order lowering is counted, from their PBE0 orbitals, or for a free atom from the DFT code's built-in PBE atom."}, "check_against_measurements": "This reaction counts as unchecked, as the check had too few cases like it. On 30 measured exchange enthalpies (nearly all the mean, per ligand, of replacing all of a centre's halides, methyls or hydrides with HF or water), ωB97M-V is off by a mean of 5 kJ/mol (11%), and passes the marks that were set beforehand.", "check_of_the_search": "Of 139 random reactions that were searched again, with 2.5 times the effort and other random starts, 0 of 263 species and 2 of 32 saddles came out over 4 kJ/mol lower. The largest fall in a barrier was 41 kJ/mol (13%). The reaction enthalpies moved by a mean of 0.1 kJ/mol (0.04%). That leaves out 1 whose repeat hadn't ended.", "products_less_reactants": {"enthalpy_at_298_K_kJ_per_mol": {"ωB97M-V": 92.6, "PBE0-D3(BJ)": 89.8, "r²SCAN-D4": 99.8, "ωB97M(2)": 95.0, "CCSD(T)": 84.9}, "agreement": "The 5 values agree on its sign. They span 15 kJ/mol, or 16% of ωB97M-V's.", "its_parts_kJ_per_mol": {"ωB97M-V electronic energy": 98.5, "spin–orbit shift": 0.0, "PBE0-D3(BJ) zero-point energy": -8.4, "heating to 298 K": 2.4}, "PBE0-D3(BJ)_entropy_at_298_K_J_per_mol_K": 21, "ωB97M-V_Gibbs_energy_at_1_bar_kJ_per_mol": {"298 K": 86, "500 K": 82, "700 K": 78}, "D3(BJ)_dispersion's_part_of_PBE0's_value_kJ_per_mol": -2.6}, "barrier": {"path": "One step, in the reactant's spin, in which one molecule of the co-reactant binds to the centre, and passes a hydrogen to the leaving ligand's donor atom. No other mechanism was searched, and one may be faster. Any complex of the two reactants isn't calculated here. Where a Lewis acid meets a base such as NH3 or H2O, the barrier from their complex can be higher by 100 kJ/mol or more.", "search": "It's the lowest found in 16 tries with the learned potential OrbMol-v2, refined in PBE0-D3(BJ). It was followed downhill to both sides in PBE0-D3(BJ) too.", "check_against_measurements": "This kind of step is unchecked, as the check had no such case. A check on 9 measured activation energies (of β-hydride elimination from alkyls of B, Al and Ga, and of the decay of SiH4, Si2H6 and GeH4) missed its marks, as only 5 gave a saddle in PBE0. With ωB97M-V added for such saddles, 9 of the same cases give one, and ωB97M-V is off by a mean of 10 kJ/mol (6.3%), and most on Si2H6, whose saddle lies under its products. Its changes between like molecules are 83% off, and too few are clear for a verdict.", "notes": ["In enthalpy the saddle lies below the separate products, so parting those takes more than this barrier."], "from_the_separate_reactants_to_the_saddle_without_tunnelling": {"enthalpy_at_298_K_kJ_per_mol": {"ωB97M-V": 75.6, "PBE0-D3(BJ)": 70.6, "r²SCAN-D4": 71.0, "ωB97M(2)": 78.7, "CCSD(T)": 70.5}, "agreement": "The 5 values agree on its sign. They span 8 kJ/mol, or 11% of ωB97M-V's.", "its_parts_kJ_per_mol": {"ωB97M-V electronic energy": 79.7, "spin–orbit shift": 0.0, "PBE0-D3(BJ) zero-point energy": 0.2, "heating to 298 K": -4.3}, "PBE0-D3(BJ)_entropy_at_298_K_J_per_mol_K": -132, "ωB97M-V_Gibbs_energy_at_1_bar_kJ_per_mol": {"298 K": 115, "500 K": 142, "700 K": 168}, "D3(BJ)_dispersion's_part_of_PBE0's_value_kJ_per_mol": -6.8}, "saddle_in_PBE0-D3(BJ)": {"imaginary_wavenumber_cm⁻¹": 78, "breaking": [{"bond": "N–H", "length_Å": 1.561, "order": 0.25}, {"bond": "Ti–F", "length_Å": 2.355, "order": 0.15}], "forming": [{"bond": "F–H", "length_Å": 0.994, "order": 0.53}, {"bond": "Ti–N", "length_Å": 1.958, "order": 0.81}], "moving_hydrogen's_intrinsic_charge_e": 0.43, "centre's_intrinsic_charge_e": 1.73, "atoms_Å": "Ti 0.000 0.000 0.000; F 0.322 -1.699 -0.225; F 1.311 1.089 0.372; F 0.161 -0.546 2.285; F -0.432 0.499 -1.618; N -1.654 0.378 0.977; H -0.750 -0.187 2.116; H -1.937 1.346 1.075; H -2.475 -0.170 0.749"}}, "rates": {"method": "Transition-state theory for this one path, with no tunnelling or recrossing, for a free precursor molecule in 100 Pa of the co-reactant. It's capped where the step or its reverse would outrun the collisions of hard spheres 5 Å across. Where the two bind by over about 90 kJ/mol, most of the precursor can be held as their complex, and reacts more slowly than this. It's the forward rate alone, in the high-pressure limit, so a small molecule at a reactor's pressure can be far slower, and a surface far faster. The rates aren't checked against measurements, and an error of 10 kJ/mol changes one 8-fold at 300 °C. The methods share their entropies, whose error can be tenfold too, and isn't in the spread.", "200 °C": {"log10_of_the_rate_per_s": {"ωB97M-V": -5.3, "PBE0-D3(BJ)": -4.7, "r²SCAN-D4": -4.8, "ωB97M(2)": -5.6, "CCSD(T)": -4.7}, "spread_across_methods_in_powers_of_ten": 0.9, "in_ωB97M-V": {"set_by": "the saddle", "ΔH_kJ_per_mol": 76, "log10_of_the_prefactor_of_exp(−ΔH/RT)_per_s": 3.1}}, "300 °C": {"log10_of_the_rate_per_s": {"ωB97M-V": -3.7, "PBE0-D3(BJ)": -3.3, "r²SCAN-D4": -3.3, "ωB97M(2)": -4.0, "CCSD(T)": -3.3}, "spread_across_methods_in_powers_of_ten": 0.7, "in_ωB97M-V": {"set_by": "the saddle", "ΔH_kJ_per_mol": 77, "log10_of_the_prefactor_of_exp(−ΔH/RT)_per_s": 3.3}}, "400 °C": {"log10_of_the_rate_per_s": {"ωB97M-V": -2.7, "PBE0-D3(BJ)": -2.3, "r²SCAN-D4": -2.3, "ωB97M(2)": -2.9, "CCSD(T)": -2.3}, "spread_across_methods_in_powers_of_ten": 0.6, "in_ωB97M-V": {"set_by": "the saddle", "ΔH_kJ_per_mol": 78, "log10_of_the_prefactor_of_exp(−ΔH/RT)_per_s": 3.4}}}, "species": [{"species": "TiF4", "name": "titanium tetrafluoride", "formula": "F4Ti", "spin": "singlet", "starts_relaxed": {"by the learned potential": 16, "by DFT, until clearly higher": 3}, "in_PBE0-D3(BJ)": {"bonds_to_the_centre": [{"ligand": "F", "count": 4, "distances_Å": {"Ti–F": 1.741}, "bond_order": 0.9, "relaxed_force_constant_N_per_m": 475, "ligand's_intrinsic_charge_e": -0.45}], "angles_degrees": {"F–Ti–F": [109]}, "centre's_charge_e": {"intrinsic": 1.79, "Bader": 2.48}, "dipole_moment_D": 0.0, "highest_filled_level_eV": -12.5, "orbital_gap_eV": 9.49, "zero_point_energy_kJ_per_mol": 25.0, "entropy_at_298_K_J_per_mol_K": 307, "strongest_harmonic_infrared_bands_[cm⁻¹,km/mol]": [[219, 54], [805, 778]], "atoms_Å": "Ti 0.000 0.000 0.000; F 1.258 -0.965 -0.717; F 0.548 1.645 0.156; F -0.392 -0.633 1.573; F -1.415 -0.046 -1.013"}}, {"species": "NH3", "name": "ammonia", "formula": "H3N", "smiles": "N", "spin": "singlet"}, {"species": "TiF3(NH2)", "name": "amidotrifluorotitanium", "formula": "H2F3NTi", "spin": "singlet", "starts_relaxed": {"by the learned potential": 24, "by DFT, until clearly higher": 3}, "in_PBE0-D3(BJ)": {"bonds_to_the_centre": [{"ligand": "F", "count": 2, "distances_Å": {"Ti–F": 1.751}, "bond_order": 0.88, "relaxed_force_constant_N_per_m": 412, "ligand's_intrinsic_charge_e": -0.47}, {"ligand": "F", "count": 1, "distances_Å": {"Ti–F": 1.761}, "bond_order": 0.84, "relaxed_force_constant_N_per_m": 430, "ligand's_intrinsic_charge_e": -0.48}, {"ligand": "NH2", "count": 1, "distances_Å": {"Ti–N": 1.855}, "bond_order": 1.14, "relaxed_force_constant_N_per_m": 382, "ligand's_intrinsic_charge_e": -0.27}], "angles_degrees": {"F–Ti–F": [108, 109, 114], "F–Ti–N": [107, 108, 110]}, "centre's_charge_e": {"intrinsic": 1.7, "Bader": 2.39}, "dipole_moment_D": 2.77, "highest_filled_level_eV": -8.57, "orbital_gap_eV": 6.15, "zero_point_energy_kJ_per_mol": 82.4, "entropy_at_298_K_J_per_mol_K": 346, "strongest_harmonic_infrared_bands_[cm⁻¹,km/mol]": [[398, 181], [762, 258], [771, 224], [800, 266], [3566, 82]], "atoms_Å": "Ti 0.000 0.000 0.000; F -0.571 1.488 -0.726; F 0.323 0.280 1.708; F 1.457 -0.648 -0.729; N -1.345 -1.262 -0.199; H -2.324 -1.040 -0.307; H -1.204 -2.262 -0.172"}}, {"species": "HF", "name": "hydrogen fluoride", "formula": "HF", "smiles": "F", "spin": "singlet"}], "run_times": ["search over shapes, conformers and spins, with the learned potential OrbMol-v2, 4 runs (2 to 7 atoms): 10 to 30 s each on 4 vCPUs (AMD EPYC).", "PBE0-D3(BJ) relaxations and vibrations, in the DFT code, 4 runs (2 to 7 atoms): 4 to 189 s each on 4 vCPUs (AMD EPYC).", "single points in four functionals, with PBE0's charges and bond orders, in the DFT code, 5 runs (2 to 9 atoms): 9 to 99 s each on 4 vCPUs (AMD EPYC).", "CCSD(T) in a triple-zeta basis, and MP2 in a quadruple-zeta one, in the DFT code, 2 runs (5 to 7 atoms): 19 to 40 s each on 8 vCPUs (AMD EPYC).", "CCSD(T) in a triple-zeta basis, and MP2 in a quadruple-zeta one, in the DFT code, 2 runs (2 to 4 atoms): 3 s each on 4 vCPUs (AMD EPYC).", "search for the saddle point, with the learned potential OrbMol-v2 (9 atoms): 127 s on 4 vCPUs (AMD EPYC).", "PBE0-D3(BJ) saddle search and vibrations, in the DFT code (9 atoms): 289 s on 4 vCPUs (AMD EPYC).", "CCSD(T) in a triple-zeta basis, and MP2 in a quadruple-zeta one, in the DFT code (9 atoms): 62 s on 16 vCPUs (AMD EPYC)."]}